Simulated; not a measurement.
{"formula": "Sr2Sb2O2Se3", "space_group": "C2/m", "property": "phonon spectrum", "method": {"name": "harmonic phonons by finite displacements in r²SCAN", "program": "Our DFT code for the forces and phonopy 4.13 for the interpolation, with our own scripts for the force constants and sums", "known_error": "In our tests of r²SCAN, 11 of 136 crystals with a measured structure had an imaginary mode, and in 7 crystals whose lowest mode was at 20i to 73i cm⁻¹, VASP's lay within 9 cm⁻¹ of it."}, "notes": ["The force constants are from frozen waves at 6 distinct wavevectors, on a superlattice that is at least 8 Å across.", "The LO–TO splitting is from Born charges and ε∞ found by perturbation theory in our DFT code with r²SCAN.", "The optical frequencies at Γ are without the shift of the longitudinal modes.", "The zone's boundary is listed only where a wave doubles the cell.", "The dispersion's lines are in the reciprocal axes of the conventional cell, and run from Γ up to the wave that doubles the primitive cell. A point with * is interpolated, which is least sure for the lowest branches, and can make a real mode imaginary. At ζ = 0 the longitudinal modes have their shift for that direction. On a superlattice under 10 Å across, a low mode with * can be off by half or more, as one was in our test of HfVGe.", "A negative frequency is an imaginary one.", "Wavevectors q are in the reciprocal axes of the conventional cell.", "The values leave out spin–orbit coupling.", "The remaining notes are on the crystal's structure and ground state.", "A measured crystal that otherwise matches it is reported with a distortion to a lower symmetry, which the calculated one lacks."], "caution": "Some of these results are doubtful; see the notes after them.", "values": {"has_imaginary_modes": true, "most_imaginary_frequency_cm-1": -56, "most_imaginary_at": "q = (1, 0, 1/2)", "highest_frequency_cm-1": 634, "optical_frequencies_at_gamma_cm-1": [-20, 59, 61, 81, 82, 91, 95, 108, 109, 111, 120, 126, 128, 134, 153, 160, 172, 184, 311, 314, 317, 333, 581, 622], "highest_longitudinal_frequency_at_gamma_cm-1": 634, "frequencies_at_zone_boundary_cm-1": {"q = (1, 0, 1/2)": [-56, 29, 40, 60, 62, 70, 70, 85, 85, 92, 97, 102, 109, 121, 126, 132, 143, 162, 173, 174, 191, 318, 318, 328, 334, 598, 627], "q = (0, 0, 1/2)": [-54, 39, 41, 42, 46, 64, 84, 93, 95, 100, 106, 106, 110, 116, 118, 133, 154, 166, 166, 180, 182, 306, 320, 330, 332, 603, 626], "q = (1/2, 1/2, 0)": [-28, 66, 67, 69, 74, 80, 86, 94, 98, 100, 105, 114, 119, 122, 130, 138, 146, 148, 160, 174, 177, 296, 299, 353, 361, 587, 589], "q = (1, 0, 0)": [-15, 21, 48, 50, 58, 80, 81, 84, 89, 96, 100, 104, 106, 108, 116, 133, 143, 149, 177, 183, 184, 311, 321, 331, 345, 602, 624], "q = (1/2, 1/2, 1/2)": [26, 57, 65, 73, 79, 83, 88, 92, 99, 104, 104, 110, 120, 121, 128, 132, 140, 148, 162, 170, 180, 294, 301, 352, 361, 589, 591]}, "dispersion_cm-1": {"(ζ, 0, 0)": {"ζ = 0": [-20, 0, 0, 0, 61, 74, 81, 82, 91, 95, 109, 110, 111, 121, 128, 134, 153, 160, 166, 184, 187, 311, 317, 333, 334, 581, 622], "ζ = 1/2*": [-51, 11, 30, 55, 57, 64, 78, 86, 90, 99, 104, 108, 108, 114, 119, 134, 156, 161, 172, 181, 186, 311, 319, 332, 341, 588, 624], "ζ = 1": [-15, 21, 48, 50, 58, 80, 81, 84, 89, 96, 100, 104, 106, 108, 116, 133, 143, 149, 177, 183, 184, 311, 321, 331, 345, 602, 624]}, "(0, ζ, 0)": {"ζ = 0": [0, 0, 0, 59, 61, 81, 82, 89, 95, 108, 109, 111, 120, 126, 128, 134, 153, 160, 172, 175, 184, 311, 314, 333, 345, 581, 622], "ζ = 1/2*": [24, 52, 62, 76, 78, 83, 90, 93, 98, 102, 105, 112, 118, 119, 131, 134, 140, 146, 165, 172, 181, 297, 299, 353, 362, 587, 589], "ζ = 1": [-15, 21, 48, 50, 58, 80, 81, 84, 89, 96, 100, 104, 106, 108, 116, 133, 143, 149, 177, 183, 184, 311, 321, 331, 345, 602, 624]}, "(0, 0, ζ)": {"ζ = 0": [-20, 0, 0, 0, 61, 74, 81, 82, 91, 95, 108, 109, 111, 121, 128, 134, 152, 160, 169, 180, 184, 311, 317, 325, 333, 606, 622], "ζ = 1/4*": [-41, 21, 23, 39, 55, 64, 83, 90, 91, 102, 106, 108, 110, 117, 124, 133, 154, 161, 169, 180, 183, 308, 318, 329, 332, 604, 624], "ζ = 1/2": [-54, 39, 41, 42, 46, 64, 84, 93, 95, 100, 106, 106, 110, 116, 118, 133, 154, 166, 166, 180, 182, 306, 320, 330, 332, 603, 626]}}, "density_of_states": {"bin_width_cm-1": 40, "percent_of_modes": [3, 17, 29, 18, 10, 0, 0, 7, 8, 1, 0, 0, 0, 0, 5, 3], "percent_imaginary": 0.6}, "mean_frequency_cm-1": null, "zero_point_energy_meV_per_atom": null, "vibrational_entropy_J_per_K_mol_atoms": null, "isochoric_heat_capacity_J_per_K_mol_atoms": null}, "structure": {"cell": {"a": 13.393, "b": 4.036, "c": 9.559, "beta": 123.41}, "sites": [["Sr", "4i", 0.1022, 0, 0.3938], ["Sb", "4i", 0.3082, 0, 0.8553], ["O", "4i", 0.3137, 0, 0.6547], ["Se", "2a", 0, 0, 0], ["Se", "4i", 0.3686, 0, 0.2966]], "relaxed_in": "r²SCAN", "starting_structure": "a measured one from the Crystallography Open Database"}, "ground_state": {"method": "r²SCAN", "program": "our DFT code", "energy_above_hull_meV_per_atom": 0, "magnetic_order": "none"}, "notes_on_the_results": {"notes": ["There are imaginary modes at 5 of the 6 wavevectors that were calculated. The lowest calculated mode is 56i cm⁻¹ at q = (1, 0, 1/2). It has 73% of its kinetic energy on Se and 26% on Sb, and moves the atoms mostly along b. Se moves furthest. So the crystal would distort at 0 K, unless zero-point motion prevents it. Heat can make such a structure stable, which harmonic phonons can't show.", "The sums over the modes don't count as values, since they need every mode to be real. With every imaginary mode, which is 0.6% of all, taken as a real one of the same size, the sums over the zone give a mean frequency of 176 cm⁻¹, a zero-point energy of 32.8 meV per atom, and at 298 K an entropy of 36.9 and a heat capacity of 22.9 J/(K·mol of atoms). The lowest gap in the spectrum runs from 191 to 294 cm⁻¹.", "The remaining notes are on the crystal's structure and ground state.", "The crystal's relaxation began in space group P2_1/c with 18 atoms in the primitive cell, and ended within 0.03 Å of the higher symmetry of space group C2/m.", "Without spin–orbit coupling, a narrow gap in r²SCAN of a compound of Sb, Te, Hg or Tl can be too wide as well as too narrow."]}, "run_times": {"this_property": ["Our DFT code, r²SCAN single point (9 atoms, 288 k-points): 36 s on 4 vCPUs (AMD EPYC).", "Our DFT code, r²SCAN single point, 80 runs: from 16 s (9 atoms, 288 k-points) to 1.9 min (18 atoms, 144 k-points) on 16 vCPUs, summing to 56 min.", "Our DFT code, r²SCAN DFPT permittivity and Born charges with their ground state (9 atoms, 108 k-points, 375-point k-mesh for the density and further k-points of its own for the field's response): 4.2 min on 16 vCPUs (AMD EPYC).", "phonopy, phonon spectrum and thermal properties from given force constants (9 atoms): 3 s on 4 vCPUs (AMD EPYC).", "phonopy, phonon density of states from given force constants (9 atoms): 2 s on 4 vCPUs (AMD EPYC).", "phonopy, phonon dispersion from given force constants (9 atoms): 2 s on 4 vCPUs (AMD EPYC).", "Together these used 16 vCPU-hours."]}}